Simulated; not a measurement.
{"formula": "C11H12Cl2", "space_group": "P-1", "property": "electric field gradients and quadrupole couplings", "method": {"name": "r²SCAN+rVV10", "program": "dft", "known_error": "In our tests on 74 crystals, 83 quadrupole couplings of various elements lay typically 10% from the measured ones, and within 25% four times in five, though small ones can be far off."}, "notes": ["The gradients are for atoms at rest. Vzz is the tensor's principal value of largest size. A coupling is the size of eQVzz/h, for the isotope's tabulated quadrupole moment Q (Stone, IAEA, INDC(NDS)-0833, 2021). A site's number counts its element's sites in the structure's order.", "Our tests had no ²H. Where water or a CH₃, NH₃ or NH₄ group turns, a measured coupling is an average, and can be far smaller.", "The remaining notes are on the crystal's structure and ground state.", "In a crystal of molecules, the gap in r²SCAN+rVV10 was typically 35 to 45% narrower than by G₀W₀ in our tests."], "structure": {"cell": {"a": 6.702, "b": 8.674, "c": 9.675, "alpha": 81.61, "beta": 70.27, "gamma": 67.43}, "sites": [["C", "2i", 0.0226, 0.3834, 0.2975], ["C", "2i", 0.0523, 0.2348, 0.2416], ["C", "2i", 0.152, 0.8406, 0.2084], ["C", "2i", 0.1968, 0.3993, 0.3347], ["C", "2i", 0.2576, 0.0999, 0.2214], ["C", "2i", 0.2966, 0.9455, 0.1504], ["C", "2i", 0.3961, 0.7681, 0.2086], ["C", "2i", 0.401, 0.2652, 0.3162], ["C", "2i", 0.4315, 0.1165, 0.2594], ["C", "2i", 0.4328, 0.3643, 0.9008], ["C", "2i", 0.4386, 0.7435, 0.3554], ["H", "2i", 0.0835, 0.7774, 0.7877], ["H", "2i", 0.1367, 0.5123, 0.6883], ["H", "2i", 0.1714, 0.5157, 0.3788], ["H", "2i", 0.2619, 0.3681, 0.916], ["H", "2i", 0.3144, 0.8393, 0.4336], ["H", "2i", 0.3464, 0.9543, 0.031], ["H", "2i", 0.3931, 0.2552, 0.6593], ["H", "2i", 0.408, 0.987, 0.7561], ["H", "2i", 0.4336, 0.6221, 0.4034], ["H", "2i", 0.4399, 0.4872, 0.8605], ["H", "2i", 0.4603, 0.3412, 1.0078], ["H", "2i", 0.4626, 0.7248, 0.6537], ["Cl", "2i", 0.0676, 0.1121, 0.6233], ["Cl", "2i", 0.0688, 0.7704, 0.0812]], "relaxed_in": "r²SCAN+rVV10", "starting_structure": "a measured one from the Crystallography Open Database"}, "values": {"sites": {"C1": {"Vzz_1e21_V_per_m2": 3.0, "asymmetry": 0.14}, "C2": {"Vzz_1e21_V_per_m2": 2.81, "asymmetry": 0.18}, "C3": {"Vzz_1e21_V_per_m2": -5.82, "asymmetry": 0.36}, "C4": {"Vzz_1e21_V_per_m2": 2.96, "asymmetry": 0.13}, "C5": {"Vzz_1e21_V_per_m2": 2.4, "asymmetry": 0.65}, "C6": {"Vzz_1e21_V_per_m2": 1.93, "asymmetry": 0.13}, "C7": {"Vzz_1e21_V_per_m2": 1.68, "asymmetry": 0.31}, "C8": {"Vzz_1e21_V_per_m2": 2.9, "asymmetry": 0.19}, "C9": {"Vzz_1e21_V_per_m2": 2.88, "asymmetry": 0.1}, "C10": {"Vzz_1e21_V_per_m2": 1.08, "asymmetry": 0.26}, "C11": {"Vzz_1e21_V_per_m2": 0.97, "asymmetry": 0.56}, "H1": {"Vzz_1e21_V_per_m2": 2.87, "asymmetry": 0.06, "isotope": "2H", "quadrupole_coupling_size_MHz": 0.199, "highest_NQR_line_MHz": 0.152}, "H2": {"Vzz_1e21_V_per_m2": 2.92, "asymmetry": 0.06, "isotope": "2H", "quadrupole_coupling_size_MHz": 0.201, "highest_NQR_line_MHz": 0.154}, "H3": {"Vzz_1e21_V_per_m2": 2.87, "asymmetry": 0.06, "isotope": "2H", "quadrupole_coupling_size_MHz": 0.198, "highest_NQR_line_MHz": 0.152}, "H4": {"Vzz_1e21_V_per_m2": 2.79, "asymmetry": 0.03, "isotope": "2H", "quadrupole_coupling_size_MHz": 0.193, "highest_NQR_line_MHz": 0.146}, "H5": {"Vzz_1e21_V_per_m2": 2.8, "asymmetry": 0.04, "isotope": "2H", "quadrupole_coupling_size_MHz": 0.193, "highest_NQR_line_MHz": 0.147}, "H6": {"Vzz_1e21_V_per_m2": 2.77, "asymmetry": 0.08, "isotope": "2H", "quadrupole_coupling_size_MHz": 0.191, "highest_NQR_line_MHz": 0.147}, "H7": {"Vzz_1e21_V_per_m2": 2.76, "asymmetry": 0.02, "isotope": "2H", "quadrupole_coupling_size_MHz": 0.191, "highest_NQR_line_MHz": 0.144}, "H8": {"Vzz_1e21_V_per_m2": 2.85, "asymmetry": 0.06, "isotope": "2H", "quadrupole_coupling_size_MHz": 0.197, "highest_NQR_line_MHz": 0.151}, "H9": {"Vzz_1e21_V_per_m2": 2.78, "asymmetry": 0.03, "isotope": "2H", "quadrupole_coupling_size_MHz": 0.192, "highest_NQR_line_MHz": 0.146}, "H10": {"Vzz_1e21_V_per_m2": 2.78, "asymmetry": 0.03, "isotope": "2H", "quadrupole_coupling_size_MHz": 0.192, "highest_NQR_line_MHz": 0.146}, "H11": {"Vzz_1e21_V_per_m2": 2.8, "asymmetry": 0.04, "isotope": "2H", "quadrupole_coupling_size_MHz": 0.194, "highest_NQR_line_MHz": 0.147}, "H12": {"Vzz_1e21_V_per_m2": 2.89, "asymmetry": 0.06, "isotope": "2H", "quadrupole_coupling_size_MHz": 0.2, "highest_NQR_line_MHz": 0.153}, "Cl1": {"Vzz_1e21_V_per_m2": 37.4, "asymmetry": 0.01, "Vzz_axis": "towards a neighbouring C", "isotope": "35Cl", "quadrupole_coupling_size_MHz": 73.8, "highest_NQR_line_MHz": 36.9}, "Cl2": {"Vzz_1e21_V_per_m2": 36.8, "asymmetry": 0.03, "Vzz_axis": "towards a neighbouring C", "isotope": "35Cl", "quadrupole_coupling_size_MHz": 72.7, "highest_NQR_line_MHz": 36.4}}}, "ground_state": {"method": "r²SCAN+rVV10", "program": "dft", "energy_above_hull_meV_per_atom": 160, "magnetic_order": "none"}, "notes_on_the_results": {"notes": ["By Löwdin's projections, Cl1's p orbital along the axis of Vzz holds 1.26 electrons, and the two across it 1.94 each on average; Cl2's p orbital along the axis of Vzz holds 1.27 electrons, and the two across it 1.95 each on average. These counts move charge from anions to cations, so they compare only between sites with like neighbours, and to about 0.03 electron. In our tests such counts followed large changes of a gradient, but not always those of about 10%."]}, "run_times": {"this_property": ["r²SCAN+rVV10 single point with electric field gradients (50 atoms, 90 k-points): 17 s on 16 vCPUs (AMD EPYC).", "r²SCAN+rVV10 single point (50 atoms, 90 k-points): 33 s on 16 vCPUs (AMD EPYC).", "Together these used 13 vCPU-minutes."]}}